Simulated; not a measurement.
{"formula": "CsHSO4", "space_group": "P2_1/c", "property": "Seebeck coefficient against doping and temperature", "of": {"carriers": "electrons"}, "method": {"name": "Boltzmann equation at a constant relaxation time, on r²SCAN's bands with spin–orbit coupling", "program": "The DFT code and BoltzTraP2 26.3.1", "known_error": "In our only tests with gaps over 1 eV in r²SCAN, on three oxides and TiCoSb, whose gaps reach 2.2 eV, it fell short of all 14 measured coefficients, typically by a third. Our checks add no k-points between the lines that a note describes, so a value can occasionally be off by several times what they show, above all where many bands cross near an edge, as in a supercell."}, "notes": ["Each mass is that of one parabolic band with as many electrons and the same conductivity or Seebeck coefficient.", "The values without an axis are for grains of all orientations side by side. In so low a symmetry the axes are the conductivity's principal ones, which are found anew at each doping and temperature.", "While one sign of carrier conducts, the coefficient depends on how the relaxation time changes with energy, and not on its length. The second set of values has scattering in proportion to the density of states, which in doped crystals missed measurements by more, nearly always falling short, and sometimes had the wrong sign.", "The highest power factor is sought among the dopings of 10¹⁷ to 10²¹ per cm³ that give the coefficient the carriers' own sign, and leave the Fermi level within 0.5 eV of the gap.", "Doping only moves the Fermi level in the static crystal's bands, which is crude at 10²¹ per cm³. Phonon drag and polarons are left out, and whether the crystal can be so doped or so heated isn't calculated.", "The remaining notes are on the crystal's structure and ground state.", "The gap in r²SCAN is typically 20 to 30% too narrow, by our tests."], "values": {"net_doping_per_cm3": [1e+18, 1e+19, 1e+20, 1e+21], "seebeck_coefficient_microvolt_per_K": {"300 K": [-403, -213, -68, null], "600 K": [-493, -298, -123, null], "900 K": [-547, -350, -166, null]}, "seebeck_coefficient_with_scattering_by_density_of_states_microvolt_per_K": {"300 K": [-358, -172, -44, null], "600 K": [-447, -252, -87, null], "900 K": [-498, -302, -123, null]}, "seebeck_coefficient_by_axis_microvolt_per_K": {"best conducting": {"300 K": [null, null, -68, null], "600 K": [-493, -298, -123, null], "900 K": [-546, -350, -166, null]}, "second": {"300 K": [-403, null, null, null], "600 K": [-493, -298, -124, null], "900 K": [-547, -350, -166, null]}, "third": {"300 K": [-404, -213, -68, null], "600 K": [-494, -298, -123, null], "900 K": [-547, -350, -166, null]}}, "conductivity_over_relaxation_time_1e18_per_ohm_m_s": {"300 K": [null, null, 5.4, null], "600 K": [0.055, 0.54, 5.3, null], "900 K": [0.053, 0.53, 5.2, null]}, "conductivity_over_relaxation_time_by_axis_1e18_per_ohm_m_s": {"best conducting": {"300 K": [null, null, 5.6, null], "600 K": [0.057, 0.57, 5.5, null], "900 K": [0.056, 0.56, 5.4, null]}, "second": {"300 K": [0.055, null, 5.3, null], "600 K": [0.054, 0.54, 5.2, null], "900 K": [0.052, 0.52, 5.1, null]}, "third": {"300 K": [0.054, 0.54, 5.2, null], "600 K": [0.053, 0.53, 5.1, null], "900 K": [0.051, 0.51, 5.0, null]}}, "fermi_level_above_the_conduction_band_bottom_eV": {"300 K": [-0.06, 0.01, 0.15, null], "600 K": [-0.17, -0.04, 0.14, null], "900 K": [-0.3, -0.12, 0.11, null]}, "conductivity_mass_in_electron_masses": {"300 K": [null, null, 0.52, null], "600 K": [0.52, 0.52, 0.53, null], "900 K": [0.53, 0.53, 0.55, null]}, "seebeck_mass_in_electron_masses": {"300 K": [0.5, 0.5, 0.5, null], "600 K": [0.5, 0.5, 0.5, null], "900 K": [0.5, 0.5, 0.51, null]}, "highest_power_factor_over_relaxation_time_1e10_W_per_m_K2_s": {"300 K": null, "600 K": 8.1, "900 K": 15}, "doping_at_that_power_factor_per_cm3": {"300 K": null, "600 K": 9e+19, "900 K": 2e+20}, "seebeck_coefficient_at_that_power_factor_microvolt_per_K": {"300 K": null, "600 K": -133, "900 K": -137}, "gap_of_these_bands_eV": 6.28}, "structure": {"cell": {"a": 7.783, "b": 8.172, "c": 7.732, "beta": 110.61}, "sites": [["Cs", "4e", 0.2147, 0.1292, 0.2088], ["H", "4e", 0.3701, 0.7049, 0.9529], ["S", "4e", 0.2479, 0.6316, 0.2216], ["O", "4e", 0.1025, 0.7507, 0.142], ["O", "4e", 0.1951, 0.0014, 0.8167], ["O", "4e", 0.3323, 0.5729, 0.0901], ["O", "4e", 0.4134, 0.727, 0.368]], "relaxed_in": "r²SCAN", "starting_structure": "a measured one from the Crystallography Open Database"}, "ground_state": {"method": "r²SCAN", "program": "dft", "energy_above_hull_meV_per_atom": 0, "magnetic_order": "none"}, "notes_on_the_results": {"notes": ["The bands have a gap of 6.28 eV, against a gap of 6.28 eV without spin–orbit coupling.", "Within 0.3 eV of their bottom, the conduction bands have minima at Γ (one valley).", "The sums count the calculated bands' states within 1.2 eV of the band edges, with BoltzTraP2's limit on the Fermi function's argument (fd._FD_XMAX) set to 60. For the second set, our script finds the mean squared velocity at each energy in bins of 0.005 meV, on up to eight randomly shifted k-meshes.", "BoltzTraP2 interpolated the bands from 340 k-points that symmetry leaves distinct, and misses further points near the edges by about 1 meV. The crystal's lattice planes lie up to 8.2 Å apart, so each k-point near a band edge was put on a line of 12 across the zone, at right angles to those planes. As a check, the sums were repeated with lines of half as many, and with a Fourier series that is smoother from one line to the next, each time with other random shifts. That changes the given tables of Seebeck coefficients and conductivities by 5% or less, with a coefficient's size taken as at least 86 μV/K and at most 500. Any that it changes by over 5%, or doesn't give, is null, as is an axis's coefficient wherever its conductivity is. So is any mass or power factor that rests on one, or itself changes by over 10%, or whose best doping isn't settled.", "A Seebeck coefficient is also null where the Fermi level would lie over 0.5 eV beyond the gap, which wasn't calculated."]}, "run_times": {"this_property": ["r²SCAN+SOC single point with band energies, 3 runs (28 atoms, 3×3×3 k-mesh): from 52 s (bands at 35 k-points) to 78 s (bands at 59 k-points) on 16 vCPUs (Intel Xeon), summing to 3.1 min.", "r²SCAN+SOC single point with band energies (28 atoms, 3×3×3 k-mesh, bands at 244 k-points): 3.1 min on 16 vCPUs (Intel Xeon).", "BoltzTraP2, band interpolation and Boltzmann transport, 3 runs (28 atoms, 14 bands): from 16 s (234 irreducible k-points) to 18 s (340 irreducible k-points) on 4 vCPUs (Intel Xeon), summing to 50 s.", "BoltzTraP2, band interpolation and search for valleys (28 atoms, 14 bands, 102 irreducible k-points): 2 s on 4 vCPUs (AMD EPYC).", "Together these used 1.7 vCPU-hours."]}}